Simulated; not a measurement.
{"formula": "ZnAl2Te2Se2", "space_group": "P1", "property": "Bader charges", "method": {"name": "r²SCAN+rVV10, with Bader's analysis of the density", "program": "our DFT code", "known_error": "In our tests on over 100 crystals, our DFT code's and VASP's mean charges of an element differed by 0.01 e in the median, and by about 0.3 e at most, in perchlorates, where our DFT code's match a calculation with all the electrons."}, "notes": ["A Bader charge is not an oxidation state: in a salt it's usually smaller, and in an alloy it also counts how the atoms share the space.", "Our own script averages the atoms' charges, and gives any maximum of the density on a bond between two like atoms of a non-metal or metalloid to those atoms.", "The values leave out spin–orbit coupling.", "The remaining notes are on the crystal's structure and ground state.", "The gap in r²SCAN+rVV10 is typically 20 to 30% too narrow, by our tests.", "With spin–orbit coupling a gap in r²SCAN+rVV10 is usually too narrow, so it needn't be nearer the real one than the gap without."], "values": {"mean_charges_e": {"Zn": 0.71, "Al": 2.11, "Te": -1.14, "Se": -1.33}, "mean_basin_volumes_Å3": {"Zn": 15.8, "Al": 7.3, "Te": 43.1, "Se": 36.4}}, "structure": {"cell": {"a": 5.733, "b": 5.808, "c": 6.93, "alpha": 113.56, "beta": 114.03, "gamma": 90.07}, "sites": [["Zn", "1a", 0, 0, 0], ["Al", "1a", 0.502, 0.4652, 0.0053], ["Al", "1a", 0.726, 0.2356, 0.5032], ["Te", "1a", 0.1307, 0.6093, 0.7305], ["Te", "1a", 0.8967, 0.8536, 0.275], ["Se", "1a", 0.3724, 0.3689, 0.259], ["Se", "1a", 0.6094, 0.1067, 0.7481]], "relaxed_in": "r²SCAN+rVV10", "starting_structure": "a calculated one from the Open Quantum Materials Database"}, "ground_state": {"method": "r²SCAN+rVV10", "program": "our DFT code", "energy_above_hull_meV_per_atom": 17, "magnetic_order": "none"}, "run_times": {"this_property": ["Our DFT code, r²SCAN+rVV10 single point with Bader charges (7 atoms, 240 k-points): 9 s on 16 vCPUs (AMD EPYC)."]}}